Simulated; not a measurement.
{"material": "amorphous Sr₀.₇Al₀.₃O₀.₉₉N₀.₁₁ on Ge", "family": "amorphous insulators on silicon, germanium and other cubic channels", "design": {"channel": "Ge", "host": "Sr", "guest": "Al", "share": 0.3, "nitrogen": 0.1}, "what": "one cell of amorphous Sr₀.₇Al₀.₃O₀.₉₉N₀.₁₁", "formula": "Al16Sr37N6O52", "method": "Quenched from the melt with the learned potential PET-MAD, which also gave the vibrations, and relaxed with its cell in r²SCAN (our DFT code). The gap with vibrations is from one snapshot, so its difference from the gap at rest is noisy. A gap is at Γ. It passes over one filled level for every 20 anions, and up to as many empty ones that are spread over fewer than ten atoms. Our DFT code is version 0.2.0, and VASP is version 6.6.1, in our patched build r10. PET-MAD gives forces in two ways, as the gradient of its energy and by a quicker direct prediction, which needn't agree with it. This cell was quenched with the gradient, and the glasses in the method's own check against measurements with the direct forces. The optical permittivity is from r²SCAN in VASP.", "check_against_measurements": {"summary": "This method failed its check, against internal photoemission from one group on 12 channels and photoemission from seven groups on silicon. Between channels, a change in the insulator's conduction edge over the channel's valence edge was 0.68 eV off (root mean square), where 0.5 was allowed and predicting no change gives 0.70. A change of insulator was 0.69 eV off for electrons, against 0.64, and 0.87 for holes, against 0.92. Without silica, both were about twice as far off as predicting no change. Against internal photoemission, the conduction edges of insulators other than silica lay 0.5 eV too low on silicon, on average, and 0.5 eV too high on germanium. Barriers for holes were 0.7 eV too high on average, and Al₂O₃'s and HfO₂'s on silicon 0.9 to 2.3 eV too high. Nine of the alloy channels weren't compared, SiGe among them. The channel's gap, which the barrier for electrons subtracts, is unchecked, as are the density, the permittivity and the bonds.", "properties": {}}, "caveats": ["By our own rule, a cell is partly crystallised if its cations' strongest Bragg peak is over half a perfect crystal's. Glassy ones have 0.15 to 0.4 of it, and some lie between.", "The hybrid's gaps of these glasses can miss those of real films by about 2 eV either way. Silica's is 9.9 eV against a measured 8.9 (Afanas'ev and Stesmans, 2000)."], "quench_ps": 13.8, "partly_crystallised": false, "density_g_cm3": 4.089, "optical_permittivity_zz": 3.237, "gap_ev": {"r2scan": 2.032, "hse06": 2.844, "dielectric_dependent_pbe0": 4.011, "dielectric_dependent_pbe0_with_vibrations": 3.926}, "cations": {"Al": {"anions_around": 4.0, "median_bond_angstrom": 1.79}, "Sr": {"anions_around": 5.838, "median_bond_angstrom": 2.573}}, "largest_force_left_ev_angstrom": 0.042, "structure_from_learned_potential": {"lattice_angstrom": [[12.332, 0.0, 0.0], [0.0, 12.332, 0.0], [0.0, 0.0, 12.332]], "sites_fractional": [["Al", 0.4272, 0.6766, 0.9632], ["O", 0.1093, 0.7532, 0.4035], ["O", 0.3283, 0.99, 0.4492], ["Sr", 0.0909, 0.6214, 0.9918], ["Sr", 0.7444, 0.4454, 0.9301], ["Sr", 0.2735, 0.8003, 0.5009], ["Sr", 0.2037, 0.8205, 0.817], ["N", 0.1637, 0.5177, 0.3822], ["O", 0.7387, 0.9396, 0.4397], ["O", 0.1382, 0.6554, 0.1887], ["Sr", 0.9403, 0.6386, 0.3612], ["N", 0.48, 0.5715, 0.8717], ["Sr", 0.2656, 0.7832, 0.1156], ["O", 0.8636, 0.326, 0.8302], ["Sr", 0.1298, 0.002, 0.3871], ["O", 0.8994, 0.5791, 0.9604], ["O", 0.3787, 0.1381, 0.036], ["O", 0.2849, 0.6892, 0.9398], ["Sr", 0.9515, 0.2743, 0.0052], ["Sr", 0.6294, 0.8234, 0.0989], ["Sr", 0.5624, 0.2402, 0.038], ["O", 0.8336, 0.7876, 0.0512], ["O", 0.9509, 0.4073, 0.4067], ["Sr", 0.0523, 0.4424, 0.2231], ["O", 0.6053, 0.0289, 0.0761], ["O", 0.489, 0.1326, 0.7656], ["Sr", 0.0022, 0.7393, 0.5984], ["Sr", 0.7705, 0.1097, 0.1707], ["Al", 0.7461, 0.6766, 0.6481], ["O", 0.4643, 0.4068, 0.0665], ["Sr", 0.6415, 0.7035, 0.8518], ["O", 0.4324, 0.6595, 0.1068], ["Sr", 0.58, 0.5316, 0.1524], ["Sr", 0.3257, 0.5039, 0.1759], ["Sr", 0.5421, 0.9702, 0.4324], ["Sr", 0.6987, 0.237, 0.747], ["Sr", 0.7819, 0.9985, 0.6208], ["Al", 0.0697, 0.454, 0.4828], ["Al", 0.8279, 0.6429, 0.0663], ["O", 0.1355, 0.2418, 0.903], ["O", 0.9855, 0.2522, 0.2098], ["O", 0.689, 0.6246, 0.0322], ["O", 0.8337, 0.1962, 0.6101], ["Al", 0.3518, 0.1319, 0.4278], ["O", 0.1467, 0.8865, 0.628], ["Sr", 0.3244, 0.4225, 0.4716], ["Sr", 0.5946, 0.2605, 0.422], ["Al", 0.0091, 0.1112, 0.1938], ["O", 0.8108, 0.6592, 0.5229], ["O", 0.4808, 0.549, 0.5226], ["O", 0.3556, 0.699, 0.6466], ["Al", 0.1807, 0.6543, 0.3272], ["Al", 0.0433, 0.9888, 0.6235], ["O", 0.9506, 0.0805, 0.064], ["Al", 0.8748, 0.9329, 0.3894], ["O", 0.4573, 0.1389, 0.3334], ["N", 0.1127, 0.1119, 0.5795], ["Al", 0.1873, 0.3763, 0.9412], ["N", 0.9413, 0.0294, 0.2983], ["O", 0.228, 0.1957, 0.385], ["O", 0.4555, 0.4297, 0.328], ["O", 0.1039, 0.847, 0.0004], ["Sr", 0.2796, 0.5628, 0.7813], ["Sr", 0.4434, 0.0264, 0.1806], ["O", 0.675, 0.4576, 0.4012], ["Sr", 0.2944, 0.0217, 0.6509], ["O", 0.3173, 0.7077, 0.3152], ["Sr", 0.2536, 0.2287, 0.1742], ["O", 0.5658, 0.3108, 0.6196], ["Sr", 0.1339, 0.0423, 0.9761], ["Al", 0.4586, 0.4346, 0.926], ["N", 0.1797, 0.3978, 0.0859], ["Sr", 0.9266, 0.8338, 0.8677], ["Sr", 0.9952, 0.2137, 0.7266], ["O", 0.8675, 0.8071, 0.3199], ["O", 0.4779, 0.7775, 0.4638], ["Sr", 0.6975, 0.7514, 0.401], ["O", 0.8643, 0.5745, 0.1895], ["Al", 0.5457, 0.5151, 0.3974], ["Al", 0.4903, 0.1876, 0.6318], ["O", 0.1468, 0.0631, 0.1826], ["Al", 0.4777, 0.6853, 0.5754], ["N", 0.3518, 0.204, 0.5637], ["Al", 0.1964, 0.2197, 0.5298], ["O", 0.5699, 0.3548, 0.8721], ["O", 0.7483, 0.5497, 0.7204], ["O", 0.1235, 0.4757, 0.8624], ["O", 0.6032, 0.6978, 0.6405], ["Sr", 0.9153, 0.1986, 0.4274], ["O", 0.5057, 0.8535, 0.2543], ["O", 0.555, 0.6357, 0.3174], ["Sr", 0.9596, 0.5234, 0.7775], ["O", 0.5015, 0.8036, 0.9449], ["O", 0.0031, 0.5367, 0.5785], ["O", 0.7963, 0.7844, 0.7254], ["O", 0.5779, 0.096, 0.5648], ["Sr", 0.8028, 0.3819, 0.2542], ["O", 0.0506, 0.7042, 0.7866], ["O", 0.7488, 0.2162, 0.3282], ["Al", 0.4559, 0.7391, 0.3222], ["O", 0.1462, 0.3506, 0.5493], ["O", 0.7472, 0.3085, 0.0782], ["Sr", 0.4699, 0.9945, 0.9064], ["O", 0.3261, 0.3909, 0.881], ["Sr", 0.3261, 0.2004, 0.8519], ["O", 0.9515, 0.9407, 0.5172], ["Sr", 0.8143, 0.4521, 0.5452], ["O", 0.2824, 0.9984, 0.8437], ["Sr", 0.5602, 0.4827, 0.7008], ["Sr", 0.9742, 0.8648, 0.1576], ["O", 0.9664, 0.0015, 0.744]]}, "structure_after_r2scan": {"lattice_angstrom": [[12.184, -0.471, -0.128], [-0.471, 12.476, 0.365], [-0.128, 0.365, 12.291]], "sites_fractional": [["Al", 0.4245, 0.687, 0.9633], ["O", 0.1088, 0.7415, 0.398], ["O", 0.33, 0.9903, 0.3996], ["Sr", 0.0945, 0.5905, 0.9961], ["Sr", 0.7321, 0.4323, 0.9217], ["Sr", 0.2829, 0.8025, 0.4894], ["Sr", 0.1912, 0.8401, 0.8284], ["N", 0.1514, 0.5119, 0.3888], ["O", 0.7596, 0.9515, 0.4633], ["O", 0.1493, 0.6356, 0.1869], ["Sr", 0.9239, 0.6345, 0.3606], ["N", 0.4711, 0.5757, 0.8888], ["Sr", 0.2585, 0.7808, 0.1145], ["O", 0.8623, 0.3257, 0.8208], ["Sr", 0.1351, 0.0319, 0.3935], ["O", 0.9018, 0.5926, 0.9504], ["O", 0.3644, 0.1297, 0.0293], ["O", 0.2813, 0.7002, 0.941], ["Sr", 0.9518, 0.2745, 0.9956], ["Sr", 0.6197, 0.8295, 0.106], ["Sr", 0.5438, 0.2357, 0.0612], ["O", 0.8227, 0.773, 0.0558], ["O", 0.9288, 0.3894, 0.4128], ["Sr", 0.0486, 0.431, 0.2315], ["O", 0.5925, 0.0294, 0.08], ["O", 0.5113, 0.13, 0.7346], ["Sr", 0.0159, 0.7304, 0.596], ["Sr", 0.767, 0.1156, 0.1604], ["Al", 0.7401, 0.6622, 0.6563], ["O", 0.4438, 0.3992, 0.0847], ["Sr", 0.6445, 0.6944, 0.8623], ["O", 0.4358, 0.6763, 0.109], ["Sr", 0.5662, 0.5395, 0.1537], ["Sr", 0.3137, 0.516, 0.185], ["Sr", 0.5947, 0.0246, 0.3975], ["Sr", 0.7144, 0.2179, 0.7398], ["Sr", 0.8282, 0.9558, 0.6532], ["Al", 0.0521, 0.4419, 0.4868], ["Al", 0.8305, 0.6288, 0.0651], ["O", 0.1326, 0.2347, 0.8992], ["O", 0.9528, 0.2515, 0.2057], ["O", 0.6955, 0.5845, 0.0294], ["O", 0.8468, 0.1509, 0.6333], ["Al", 0.3709, 0.128, 0.399], ["O", 0.1815, 0.8822, 0.6239], ["Sr", 0.3179, 0.4625, 0.4961], ["Sr", 0.5608, 0.2958, 0.388], ["Al", 0.0061, 0.1233, 0.1966], ["O", 0.8002, 0.6507, 0.5297], ["O", 0.5255, 0.5523, 0.5227], ["O", 0.3531, 0.6396, 0.6154], ["Al", 0.1772, 0.6471, 0.3291], ["Al", 0.0786, 0.9777, 0.6317], ["O", 0.9496, 0.0794, 0.0687], ["Al", 0.8888, 0.9322, 0.4014], ["O", 0.4451, 0.1665, 0.279], ["N", 0.1449, 0.1094, 0.5986], ["Al", 0.1803, 0.3679, 0.9389], ["N", 0.9419, 0.0376, 0.3066], ["O", 0.2611, 0.2089, 0.4112], ["O", 0.4424, 0.4538, 0.3354], ["O", 0.1043, 0.8563, 0.0162], ["Sr", 0.2609, 0.5739, 0.7846], ["Sr", 0.4123, 0.0118, 0.1827], ["O", 0.6729, 0.4679, 0.3624], ["Sr", 0.3294, 0.0276, 0.6441], ["O", 0.3205, 0.7071, 0.317], ["Sr", 0.2826, 0.249, 0.1645], ["O", 0.6062, 0.3126, 0.5987], ["Sr", 0.15, 0.0556, 0.9856], ["Al", 0.4423, 0.4367, 0.9418], ["N", 0.167, 0.3985, 0.0818], ["Sr", 0.9403, 0.7907, 0.8803], ["Sr", 0.0212, 0.2322, 0.7154], ["O", 0.8629, 0.8116, 0.3329], ["O", 0.4835, 0.7774, 0.4684], ["Sr", 0.6911, 0.769, 0.4267], ["O", 0.883, 0.5591, 0.1833], ["Al", 0.5537, 0.533, 0.3882], ["Al", 0.4868, 0.2208, 0.619], ["O", 0.1478, 0.0984, 0.1915], ["Al", 0.4874, 0.6751, 0.5739], ["N", 0.3539, 0.2799, 0.6217], ["Al", 0.2209, 0.2344, 0.5504], ["O", 0.5382, 0.3498, 0.8866], ["O", 0.7261, 0.5337, 0.7266], ["O", 0.104, 0.4562, 0.8582], ["O", 0.6049, 0.7087, 0.6526], ["Sr", 0.8825, 0.1841, 0.4352], ["O", 0.5193, 0.8715, 0.2654], ["O", 0.5636, 0.6577, 0.3114], ["Sr", 0.9477, 0.5172, 0.7717], ["O", 0.5127, 0.8102, 0.9358], ["O", 0.988, 0.5244, 0.5749], ["O", 0.8124, 0.7606, 0.7311], ["O", 0.4766, 0.1363, 0.5029], ["Sr", 0.797, 0.3732, 0.2431], ["O", 0.0738, 0.6846, 0.7823], ["O", 0.7071, 0.1929, 0.331], ["Al", 0.4618, 0.7506, 0.3263], ["O", 0.1272, 0.3391, 0.5556], ["O", 0.7416, 0.2942, 0.0706], ["Sr", 0.4795, 0.0039, 0.903], ["O", 0.3139, 0.3937, 0.8832], ["Sr", 0.3346, 0.2153, 0.8289], ["O", 0.979, 0.9311, 0.5237], ["Sr", 0.7828, 0.4503, 0.5408], ["O", 0.2975, 0.0076, 0.8337], ["Sr", 0.5298, 0.4589, 0.7089], ["Sr", 0.9592, 0.881, 0.1562], ["O", 0.0066, 0.9464, 0.7531]]}, "run_times": ["r²SCAN and HSE06 on the channel's crystal in our DFT code (8 atoms): 44 s on 16 vCPUs (Intel Xeon).", "melt and quench of the insulator on the channel with PET-MAD, 10 runs (237 atoms): 472 to 1,606 s each on 16 vCPUs (AMD EPYC, Intel Xeon).", "r²SCAN relaxation of the stack in our DFT code, 10 runs (237 atoms): 484 to 1,150 s each on 16 vCPUs (AMD EPYC, Intel Xeon).", "melt, quench and vibrations of the glass with PET-MAD, on its energy's gradient, 6 runs (111 atoms): 2,372 to 3,263 s each on 4 vCPUs (AMD EPYC, Intel Xeon).", "r²SCAN relaxation of the glass in our DFT code, 6 runs (111 atoms): 110 to 718 s each on 16 vCPUs (AMD EPYC, Intel Xeon).", "levels of the glass in our DFT code, once with HSE06 and twice with dielectric-dependent PBE0, 6 runs (111 atoms): 264 to 877 s each on 16 vCPUs (AMD EPYC, Intel Xeon)."]}